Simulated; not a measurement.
{"formula": "Ba2ScO3F", "space_group": "I4mm", "property": "point defect", "of": {"defect": "Cr on Sc's site"}, "method": {"name": "r²SCAN supercell at one k-point, searched from several starting structures in PBEsol, corrected for its size, and set against HSE06's band edges", "program": "VASP 6.6.1, with our DFT code for the band edges and the permittivity, and pydefect 0.10.1 for the correction", "known_error": "Twenty-nine levels of Ti to Cu, nearly all in tetrahedral semiconductors, were 0.2 eV from measured ones on average, but both in gaps of over 3.5 eV were 0.8 too high; formation energies were 0.5 eV off for Schottky and Frenkel pairs, nearly all in halides, and a like calculation of neutral oxygen vacancies was 0.8 eV off."}, "notes": ["Charges from +3 to −1 were calculated, in a supercell of 63 atoms whose images lie 11.1 Å apart. There, at one mean-value k-point, away from Γ, VASP relaxed 27 defect structures with PBEsol, and then, with r²SCAN, the best at each charge that the defect held. A relaxation stops, often at its first step in the second functional, once it is predicted to gain under 4 meV more in the first or 8 meV in the second, and that gain is counted. One that runs out of steps may have up to 50 meV left. The size correction (after Kumagai and Oba) uses a static permittivity of 12 to 21 by axis.", "The remaining notes are on the crystal's structure and ground state.", "The gap in r²SCAN is typically 20 to 30% too narrow, by our tests."], "caution": "Some of these results are doubtful; see the notes after them.", "values": {"host_band_gap_eV": 5.04, "stable_charges": [3, 2, 1, 0, -1], "transition_levels": [{"charges": "+3/+2", "above_valence_band_eV": 0.84, "below_conduction_band_eV": 4.2}, {"charges": "+2/+1", "above_valence_band_eV": 1.49, "below_conduction_band_eV": 3.54}, {"charges": "+1/0", "above_valence_band_eV": 2.1, "below_conduction_band_eV": 2.94}, {"charges": "0/-1", "above_valence_band_eV": 4.42, "below_conduction_band_eV": 0.62}], "formation_energy_with_fermi_level_at_valence_band_top_eV": {"+3": -4.52, "+2": -3.68, "+1": -2.18, "0": -0.09, "-1": 4.33}, "formation_energy_with_fermi_level_in_mid_gap_eV": -0.09, "growth_for_these_energies": {"favours_the_defect": "most", "chemical_potentials_from_elements_at_0_K_eV": {"Cr": 0.0, "Sc": -3.58}, "in_equilibrium_with": ["solid Ba₂CrO₃F (structure by analogy)"]}, "unpaired_electrons": {"+3": 0, "+2": 1, "+1": 2, "0": 3, "-1": 4}, "capture_of_a_carrier": {"charge_before": 1, "captures": "electron", "zero_phonon_line_eV": 2.94, "relaxation_energy_eV": 1.31, "mean_phonon_energy_meV": 69, "huang_rhys_factor": 18.9, "classical_barrier_to_nonradiative_capture_eV": 0.51, "emission_peak_if_radiative_eV": 1.63, "emission_width_at_300_K_eV": 0.76}}, "structure": {"cell": {"a": 4.148, "c": 13.523}, "sites": [["Ba", "2a", 0, 0, 0], ["Ba", "2a", 0, 0, 0.275], ["Sc", "2a", 0, 0, 0.6258], ["O", "2a", 0, 0, 0.4764], ["O", "4b", 0, 0.5, 0.1447], ["F", "2a", 0, 0, 0.8036]], "relaxed_in": "r²SCAN", "starting_structure": "a calculated one from the Materials Project"}, "ground_state": {"method": "r²SCAN", "program": "our DFT code", "energy_above_hull_meV_per_atom": 0, "magnetic_order": "none"}, "notes_on_the_results": {"notes": ["Aligned by the mean electrostatic potential, HSE06's valence-band top lies 0.72 eV below r²SCAN's, and its conduction-band bottom 0.35 eV above r²SCAN's, whose gap is 3.97 eV with the supercell's settings. Unless it is said below, a deep level stays put while those edges move, so its depth changes by that edge's shift.", "At a charge of +3, it has 5 O at 1.67 to 1.80 Å, where Sc had 5 O at 2.02 to 2.09 Å and 1 F at 2.40 Å (of which 1 F is now 2.70 Å away). At a charge of +2, with one unpaired electron and 89% of the atoms' spin on one Cr, it has 5 O at 1.67 to 1.87 Å, where Sc had 5 O at 2.02 to 2.09 Å and 1 F at 2.40 Å (of which 1 F is now 2.75 Å away), and lies 0.3 Å off the site. At a charge of +1, with two unpaired electrons and 92% of the atoms' spin on one Cr, it has 5 O at 1.77 to 1.99 Å and 1 F at 2.58 Å, where Sc had 5 O at 2.02 to 2.09 Å and 1 F at 2.40 Å. At a charge of 0, with three unpaired electrons and 97% of the atoms' spin on one Cr, it has 5 O at 1.94 to 2.01 Å and 1 F at 2.32 Å, where Sc had 5 O at 2.02 to 2.09 Å and 1 F at 2.40 Å. At a charge of −1, with four unpaired electrons and 95% of the atoms' spin on one Cr, it has 5 O at 2.05 to 2.30 Å and 1 F at 2.60 Å, where Sc had 5 O at 2.02 to 2.09 Å and 1 F at 2.40 Å.", "At a charge of +1 the defect can capture an electron from the conduction-band bottom, which frees 2.94 eV. The atoms then move, by 3.0 amu^½ Å in mass-weighted distance, and give 1.31 eV to phonons, so the emission peaks at 1.63 eV. Of that relaxation, 0.40 eV is the correction for the cell's size, mostly for the ions' polarisation beyond it. The motion and its forces are only those within the cell. By the forces that set off that motion, the phonons' mean energy is 69 meV, and so the Huang–Rhys factor is 19. That makes the band 0.71 eV wide at half its height in the cold, and 0.76 eV at 300 K. The two states' parabolas cross 0.51 eV up, which is the classical barrier to capture without light. Any error in HSE06's gap passes into these energies. Stiff modes rule the phonons' mean energy, so the Huang–Rhys factor is a lower bound. This isn't the light of a transition within Cr's own d or f shells, which wasn't calculated. In our tests in GaN, this method's emission peaks were 0.15 to 0.9 eV too low.", "At a charge of +3 at least one starting structure didn't settle, or rearranged the whole cell, and is left out. Where Cr has a partly filled d or f shell, its levels are less sure, since r²SCAN misplaces such a shell.", "F₂ and O₂ are taken as no richer than at 1000 K and 1 bar, and all else is at 0 K. With the Fermi level less than 2.18 eV above the valence-band top, or less than 0.71 eV below the conduction-band bottom, its energy is below zero, so it would form until it had pushed the Fermi level back. When neutral it costs about nothing, so it mixes freely with the host.", "Only the nearest neighbours are listed, so longer bonds may be left out. HSE06 often makes so wide a gap too narrow, by a few tenths of an eV or, in the widest, by over 2 eV, so levels may lie further from one edge or both than is given, and one just inside the true gap may be missed. The edges' error also passes into the formation energies of charged states, and of those with a shallow or localised carrier.", "Another form of this crystal is 4 meV per atom lower, so this one may be unstable to a distortion that this supercell can't hold."]}, "run_times": {"this_property": ["Our DFT code, r²SCAN single point (7 atoms, 72 k-points): 5 s on 4 vCPUs (Intel Xeon).", "Our DFT code, HSE06 single point with band energies (7 atoms, 75 k-points, bands at 2 k-points): 17 s on 16 vCPUs (Intel Xeon).", "Our DFT code, r²SCAN single point with band energies (7 atoms, 147 k-points, bands at 4 k-points): 5 s on 4 vCPUs (Intel Xeon).", "Our DFT code, r²SCAN DFPT Γ-point phonons, permittivity and Born charges with their ground state (7 atoms, 72 k-points, further k-points of its own for the field's response): 31 s on 4 vCPUs (AMD EPYC).", "pydefect, finite-size charge corrections, 26 runs: 2 to 4 s each on 4 vCPUs (AMD EPYC), summing to 60 s.", "Its runs, timed or not, include those on the perfect crystal, and any on an element, but not those behind its hull of competing phases."]}}